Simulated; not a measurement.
{"material": "Ir(001) on B-ended MgB₂(0001) (aluminium diboride structure)", "family": "metal films on ceramics with which they would react", "design": {"metal": "Ir(001)", "substrate": "MgB2(0001):B"}, "interface": "Ir(001) on B-ended MgB₂(0001) (aluminium diboride structure)", "metal_structure": "fcc", "model": "A clean film on a clean face, at 0 K. It is strained to a common cell with at least six of its atoms to a layer, and never to a smaller one or a multiple of that, even where the two lattices match, so it usually meets the face at many different sites. The work of adhesion is the work to part them, or twice the metal's surface energy if that is less. The contact angle follows from it by the Young–Dupré equation.", "method": "r²SCAN+rVV10 with PAW at 450 eV, in the DFT code. The learned potential PET-MAD searched for the face's reconstruction and the film's placing, and DFT relaxed the lowest that it found, with the ceramic's lower half held and the film's outer layers rigid. There is no dipole correction. Each material's crystal and surface energy, and an insulator's band edges, were calculated once beforehand, and aren't among this design's timed runs.", "check_against_measurements": {"summary": "This method failed its check. On 45 pairs that would react, changes in the work of adhesion were 1.3 J/m² from those of liquid drops, mostly read at second hand, where 0.45 was allowed and predicting none gives 0.94. Under half of the large changes had the right sign. The drops' works were divided by 0.78, for temperature. A real drop lies on the products of its reaction, while this film lies on the unreacted crystal. The angle was not scored, and the height and any barrier are unchecked.", "properties": {}}, "warnings": ["This face's ending names its highest atoms, or an ionic crystal's highest cation, which needn't make up its whole outer plane."], "work_of_adhesion_J_per_m2": 5.76, "work_to_part_J_per_m2": 5.76, "work_to_part_before_sides_relax_J_per_m2": 6.08, "work_to_part_by_PET_MAD_J_per_m2": 4.9, "given_back_as_sides_relax_J_per_m2": {"film": 0.12, "ceramic": 0.2}, "contact_angle_degrees": 52, "metal_surface_energy_J_per_m2": 3.55, "ceramic_surface_energy_mean_of_both_faces_J_per_m2": 2.31, "first_layer_above_highest_ceramic_atom_angstrom": 1.82, "first_layer_to_nearest_ceramic_atom": {"Ir–Mg": {"least_angstrom": 3.71, "mean_angstrom": 3.86, "film_atoms": 8, "film_atoms_near_the_least": 8, "near_means_within_angstrom": 0.35}, "Ir–B": {"least_angstrom": 2.06, "mean_angstrom": 2.11, "film_atoms": 8, "film_atoms_near_the_least": 8, "near_means_within_angstrom": 0.35}}, "in_the_top_angstrom_of_a_cell_of_the_bare_face": "2 B", "area_angstrom2": 57.0, "film_principal_strains": [-0.01, -0.0202], "angle_as_laid_between_film_shortest_in_plane_bond_and_face_shortest_repeat_degrees": 0.0, "k_mesh": [5, 3, 1], "crystals": ["MgB₂ is indexed in P6/mmm, with a = 3.067 Å, c = 3.504 Å, as DFT relaxed it. It started from the Crystallography Open Database's entry 1000026, which PET-MAD relaxed first."], "structure_relaxed_by_PET_MAD": {"cell_angstrom": [[-4.601, 2.657, 0.0], [-3.068, -10.626, 0.0], [0.0, 0.0, 27.299]], "elements": ["Mg", "Mg", "Mg", "Mg", "Mg", "Mg", "Mg", "B", "B", "B", "B", "B", "B", "B", "B", "B", "B", "B", "B", "B", "B", "Mg", "Mg", "Mg", "Mg", "Mg", "Mg", "Mg", "B", "B", "B", "B", "B", "B", "B", "B", "B", "B", "B", "B", "B", "B", "Mg", "Mg", "Mg", "Mg", "Mg", "Mg", "Mg", "B", "B", "B", "B", "B", "B", "B", "B", "B", "B", "B", "B", "B", "B", "Ir", "Ir", "Ir", "Ir", "Ir", "Ir", "Ir", "Ir", "Ir", "Ir", "Ir", "Ir", "Ir", "Ir", "Ir", "Ir", "Ir", "Ir", "Ir", "Ir", "Ir", "Ir", "Ir", "Ir", "Ir", "Ir", "Ir", "Ir", "Ir", "Ir", "Ir", "Ir"], "positions_angstrom": [[-4.601, -7.968, 5.5], [-3.067, -5.312, 5.5], [-6.134, -5.312, 5.5], [-1.533, -2.655, 5.5], [-4.601, -2.655, 5.5], [-7.668, -7.968, 5.5], [-3.067, 0.001, 5.5], [-3.069, -8.853, 7.184], [-6.137, -3.54, 7.184], [-4.603, -6.196, 7.184], [-4.603, -0.883, 7.184], [-3.069, -3.54, 7.184], [-6.137, -8.853, 7.184], [-1.536, -0.883, 7.184], [-6.132, -7.085, 7.185], [-4.599, -4.428, 7.185], [-3.065, -7.085, 7.185], [-3.065, -1.772, 7.185], [-1.531, -4.428, 7.185], [-4.599, -9.741, 7.185], [-4.599, 0.885, 7.185], [-4.601, -7.97, 8.928], [-3.068, -5.313, 8.928], [-6.135, -5.313, 8.928], [-1.534, -2.656, 8.928], [-4.601, -2.656, 8.928], [0.0, 0.0, 8.928], [-3.068, -0.0, 8.928], [-3.064, -8.856, 10.644], [-6.131, -3.549, 10.641], [-4.601, -6.204, 10.645], [-4.595, -0.892, 10.629], [-3.069, -3.547, 10.631], [-3.061, 1.768, 10.64], [-1.532, -0.885, 10.63], [-6.129, -7.084, 10.641], [-4.599, -4.432, 10.633], [-3.066, -7.092, 10.642], [-3.065, -1.774, 10.619], [-1.532, -4.436, 10.628], [-1.53, 0.883, 10.631], [-4.595, 0.884, 10.626], [-4.602, -7.978, 12.366], [-3.058, -5.328, 12.337], [-6.129, -5.314, 12.368], [-1.517, -2.67, 12.294], [-4.607, -2.652, 12.336], [-7.654, -7.976, 12.332], [-3.077, -0.001, 12.334], [-3.078, -8.844, 14.01], [-6.076, -3.49, 14.157], [-4.622, -6.21, 14.025], [-4.565, -0.909, 14.16], [-3.062, -3.532, 13.885], [-6.153, -8.942, 14.161], [-1.544, -0.903, 13.878], [-6.188, -7.107, 14.165], [-4.567, -4.422, 14.167], [-3.077, -7.044, 14.169], [-3.037, -1.793, 14.137], [-1.575, -4.363, 14.109], [-4.593, -9.786, 14.164], [-4.682, 0.884, 14.109], [-6.122, 1.581, 15.918], [-7.487, -0.788, 15.925], [-8.793, -3.148, 16.017], [-10.116, -5.432, 16.038], [-8.413, 2.891, 15.948], [-9.77, 0.539, 15.949], [-6.478, -4.449, 16.043], [-7.798, -6.732, 16.008], [-4.279, 2.027, 17.948], [-5.636, -0.278, 17.919], [-6.954, -2.605, 17.951], [-8.294, -4.947, 17.962], [-6.575, 3.346, 17.935], [-7.93, 1.047, 17.905], [-9.244, -1.277, 17.938], [-10.592, -3.613, 17.962], [-6.079, 1.53, 19.882], [-7.421, -0.795, 19.882], [-8.763, -3.119, 19.882], [-10.105, -5.444, 19.882], [-8.38, 2.858, 19.882], [-9.722, 0.533, 19.882], [-6.462, -4.448, 19.882], [-7.804, -6.772, 19.882], [-4.258, 2.028, 21.799], [-5.6, -0.297, 21.799], [-6.942, -2.621, 21.799], [-8.284, -4.946, 21.799], [-6.558, 3.356, 21.799], [-7.9, 1.032, 21.799], [-9.242, -1.293, 21.799], [-10.584, -3.618, 21.799]]}, "structure_relaxed_by_DFT": {"cell_angstrom": [[-4.601, 2.657, 0.0], [-3.068, -10.626, 0.0], [0.0, 0.0, 27.299]], "elements": ["Mg", "Mg", "Mg", "Mg", "Mg", "Mg", "Mg", "B", "B", "B", "B", "B", "B", "B", "B", "B", "B", "B", "B", "B", "B", "Mg", "Mg", "Mg", "Mg", "Mg", "Mg", "Mg", "B", "B", "B", "B", "B", "B", "B", "B", "B", "B", "B", "B", "B", "B", "Mg", "Mg", "Mg", "Mg", "Mg", "Mg", "Mg", "B", "B", "B", "B", "B", "B", "B", "B", "B", "B", "B", "B", "B", "B", "Ir", "Ir", "Ir", "Ir", "Ir", "Ir", "Ir", "Ir", "Ir", "Ir", "Ir", "Ir", "Ir", "Ir", "Ir", "Ir", "Ir", "Ir", "Ir", "Ir", "Ir", "Ir", "Ir", "Ir", "Ir", "Ir", "Ir", "Ir", "Ir", "Ir", "Ir", "Ir"], "positions_angstrom": [[-4.601, -7.968, 5.5], [-3.067, -5.312, 5.5], [-6.134, -5.312, 5.5], [-1.533, -2.655, 5.5], [-4.601, -2.655, 5.5], [-7.668, -7.968, 5.5], [-3.067, 0.001, 5.5], [-3.069, -8.853, 7.184], [-6.137, -3.54, 7.184], [-4.603, -6.196, 7.184], [-4.603, -0.883, 7.184], [-3.069, -3.54, 7.184], [-6.137, -8.853, 7.184], [-1.536, -0.883, 7.184], [-6.132, -7.085, 7.185], [-4.599, -4.428, 7.185], [-3.065, -7.085, 7.185], [-3.065, -1.772, 7.185], [-1.531, -4.428, 7.185], [-4.599, -9.741, 7.185], [-4.599, 0.885, 7.185], [-4.601, -7.97, 8.928], [-3.068, -5.313, 8.928], [-6.135, -5.313, 8.928], [-1.534, -2.656, 8.928], [-4.601, -2.656, 8.928], [0.0, 0.0, 8.928], [-3.068, 0.0, 8.928], [-3.064, -8.853, 10.678], [-6.129, -3.545, 10.683], [-4.599, -6.199, 10.678], [-4.594, -0.887, 10.674], [-3.066, -3.542, 10.657], [-3.06, 1.771, 10.683], [-1.531, -0.882, 10.657], [-6.121, -7.085, 10.683], [-4.591, -4.43, 10.669], [-3.056, -7.089, 10.683], [-3.057, -1.772, 10.653], [-1.521, -4.432, 10.672], [-1.523, 0.884, 10.668], [-4.587, 0.884, 10.673], [-4.581, -7.975, 12.432], [-3.041, -5.321, 12.407], [-6.118, -5.322, 12.431], [-1.51, -2.666, 12.37], [-4.59, -2.655, 12.399], [-7.645, -7.981, 12.41], [-3.058, -0.004, 12.4], [-3.066, -8.839, 14.096], [-6.053, -3.49, 14.244], [-4.608, -6.199, 14.091], [-4.546, -0.913, 14.255], [-3.062, -3.524, 13.97], [-6.135, -8.946, 14.244], [-1.544, -0.894, 13.972], [-6.183, -7.124, 14.24], [-4.568, -4.422, 14.194], [-3.055, -7.013, 14.233], [-3.034, -1.787, 14.17], [-1.571, -4.343, 14.203], [-4.587, -9.767, 14.196], [-4.69, 0.884, 14.204], [-6.139, 1.584, 16.024], [-7.509, -0.785, 16.022], [-8.823, -3.134, 16.106], [-10.131, -5.413, 16.134], [-8.418, 2.904, 16.018], [-9.792, 0.529, 16.02], [-6.515, -4.453, 16.135], [-7.828, -6.73, 16.108], [-4.294, 2.02, 18.016], [-5.637, -0.285, 17.978], [-6.964, -2.601, 18.016], [-8.315, -4.938, 18.038], [-6.594, 3.348, 18.023], [-7.941, 1.046, 17.998], [-9.262, -1.273, 18.021], [-10.615, -3.61, 18.036], [-6.106, 1.535, 19.962], [-7.448, -0.79, 19.962], [-8.79, -3.114, 19.962], [-10.132, -5.438, 19.962], [-8.406, 2.863, 19.962], [-9.748, 0.539, 19.962], [-6.489, -4.442, 19.962], [-7.831, -6.767, 19.962], [-4.284, 2.033, 21.879], [-5.626, -0.292, 21.879], [-6.968, -2.616, 21.879], [-8.311, -4.94, 21.879], [-6.585, 3.361, 21.879], [-7.927, 1.037, 21.879], [-9.269, -1.288, 21.879], [-10.611, -3.612, 21.879]]}, "notes_on_the_results": {"warnings": ["The ceramic itself would cleave for less than the work of adhesion, at 4.62 J/m².", "By PET-MAD's energies of known phases, these two would react, by 0.39 eV an atom. This is their contact before any new phase has grown."]}, "run_times": ["search of a film's placings with PET-MAD (95 atoms): 46 s on 16 vCPUs (Intel Xeon).", "r²SCAN+rVV10 relaxation of a slab, 5 runs (32 to 95 atoms): 63 to 294 s each on 16 vCPUs (AMD EPYC, Intel Xeon)."]}